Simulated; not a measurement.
{"formula": "RbDyZnTe3", "space_group": "Cmcm", "property": "Bader charges", "method": {"name": "r²SCAN+rVV10, with Bader's analysis of the density", "program": "our DFT code", "known_error": "In our tests on ten compounds of lanthanides with 4f in the core, our DFT code's charge on the lanthanide was 0.03 to 0.08 e higher than VASP's, and no other element's differed by more."}, "notes": ["Sites are numbered by element in the order of the structure's list, and are given only where an element's atoms differ by 0.05 e or more.", "A Bader charge is not an oxidation state: in a salt it's usually smaller, and in an alloy it also counts how the atoms share the space.", "Our own script averages the atoms' charges, and gives any maximum of the density on a bond between two like atoms of a non-metal or metalloid to those atoms.", "The values leave out spin–orbit coupling.", "The remaining notes are on the crystal's structure and ground state.", "Dy is calculated as trivalent, with its 4f electrons held in the core, so their moment and levels are left out. Its PAW file is pslibrary's, regenerated with an added f projector that was set by agreement with VASP.", "The gap in r²SCAN+rVV10 is typically 20 to 30% too narrow, by our tests.", "With spin–orbit coupling a gap in r²SCAN+rVV10 is usually too narrow, so it needn't be nearer the real one than the gap without.", "The ground state's values with spin–orbit coupling are our DFT code's without it, plus the changes that VASP finds in r²SCAN, since our DFT code can't add it with our PAW files that hold 4f electrons in the core."], "caution": "The crystal's structure or ground state is in some doubt; see the notes after the results.", "values": {"mean_charges_e": {"Rb": 0.8, "Dy": 1.79, "Zn": 0.52, "Te": -1.04}, "charges_of_unlike_sites_e": {"Te1": -1.0, "Te2": -1.05}, "mean_basin_volumes_Å3": {"Rb": 29.0, "Dy": 17.5, "Zn": 16.3, "Te": 46.3}}, "structure": {"cell": {"a": 4.369, "b": 15.958, "c": 11.58}, "sites": [["Rb", "4c", 0, 0.2525, 0.25], ["Dy", "4a", 0, 0, 0], ["Zn", "4c", 0, 0.5389, 0.25], ["Te", "4c", 0, 0.9357, 0.25], ["Te", "8f", 0, 0.3716, 0.5591]], "relaxed_in": "r²SCAN+rVV10", "starting_structure": "a calculated one from the Open Quantum Materials Database"}, "ground_state": {"method": "r²SCAN+rVV10", "program": "our DFT code", "energy_above_hull_meV_per_atom": 0, "magnetic_order_without_4f_moments": "none"}, "notes_on_the_results": {"notes": ["The remaining notes are on the crystal's structure and ground state.", "The ground state's band edges weren't searched for again with spin–orbit coupling, so its gap with that may be too wide."]}, "run_times": {"this_property": ["Our DFT code, r²SCAN+rVV10 single point with Bader charges (12 atoms, 120 k-points): 32 s on 4 vCPUs (AMD EPYC)."]}}